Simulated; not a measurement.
{"formula": "Gd2Bi2O7", "space_group": "Fd-3m", "property": "relaxed structure and formation energy", "method": {"name": "r²SCAN", "program": "dft", "known_error": "On oxides and halides in our tests, it missed measured formation enthalpies by 0.07 eV per atom and volumes by 1% on average. Its competing phases and elements may have used one too. Put on one zero, their energies agreed within 0.13 meV per atom in nine of ten, but about one magnetic run in fifty ended in another state."}, "notes": ["A learned potential took the relaxation's first steps, and DFT finished it. No distortion of lower symmetry was looked for, except any that an order of spins or orbitals brings, so the crystal may be unstable against one.", "The values with spin–orbit coupling rest on a further run, with no atom moved and the spins started along c. All the others leave it out. In our tests on four compounds of Pb, formation energies lay 0.12 eV per atom below measured enthalpies on average without the coupling, and 0.03 below with it.", "The hull is built from a list of measured and predicted phases of these elements, in the same method. Most of those were relaxed by a learned potential and then loosely by DFT, which in a few left the potential's cell as it was.", "Without spin–orbit coupling, which lowers free atoms of Tl, Pb, Bi and Po, the cohesive energy is too high.", "The states at the Fermi level are averaged over about 0.1 eV.", "A label such as O1 counts that element's sites, in the structure's order.", "The formation energy is relative to ferromagnetic hcp Gd, rhombohedral Bi and O₂ molecules.", "Our list of phases has no other structure of this formula, so none was compared.", "Without a U, r²SCAN can turn an insulating oxide or halide with moments into a metal.", "r²SCAN can choose the wrong magnetic order in a metal."], "caution": "Some of these results are doubtful; see the notes after them.", "values": {"formation_energy_eV_per_atom": -2.224, "energy_above_hull_meV_per_atom": 117, "cohesive_energy_eV_per_atom": 5.18, "band_gap_eV": 0.0, "states_at_fermi_level_per_eV_per_atom": 0.49, "unenhanced_sommerfeld_coefficient_mJ_per_K2_per_mol_of_atoms": 1.16, "density_g_per_cm3": 8.65, "volume_Å3_per_atom": 14.73, "magnetic_order": "ferromagnetic", "kind_of_order_is_decided_in_this_method": false, "net_moment_μB_per_formula_unit": 13.05, "formation_energy_with_spin_orbit_eV_per_atom": -2.135, "band_gap_with_spin_orbit_eV": 0.0, "states_at_fermi_level_with_spin_orbit_per_eV_per_atom": 0.49, "dimensions_of_bonding": 3, "is_polar": false, "nearest_neighbours_Å": {"Bi–O": 2.21, "Gd–O": 2.36}, "neighbours": {"Gd": "8 O (2 at 2.36 and 6 at 2.53 Å) [GdO₈ cube]", "Bi": "6 O at 2.21 Å [BiO₆ octahedron, angles 77 to 103°]", "O1": "4 Gd at 2.36 Å", "O2": "2 Bi at 2.21 Å (121° apart) and 2 Gd at 2.53 Å"}, "shortest_distances_of_other_pairs_Å": {"Gd–Gd": 3.86, "Gd–Bi": 3.86, "Bi–Bi": 3.86}, "lowest_mixture_of_other_formulas": [{"formula": "Gd3BiO7", "space_group": "P-1", "share_of_atoms": 0.667, "formation_energy_eV_per_atom": -2.914, "structure_is_by_analogy": true}, {"formula": "Bi4O7", "space_group": "P-1", "share_of_atoms": 0.333, "formation_energy_eV_per_atom": -1.197, "structure_is_from": "the Materials Project"}], "energy_above_that_mixture_meV_per_atom": 117}, "structure": {"origin_choice": 2, "cell": {"a": 10.904}, "sites": [["Gd", "16c", 0, 0, 0], ["Bi", "16d", 0.5, 0.5, 0.5], ["O", "8a", 0.125, 0.125, 0.125], ["O", "48f", 0.4009, 0.125, 0.125]], "relaxed_in": "r²SCAN", "before_relaxation": {"source": "a guess, made by putting other elements into another crystal's structure, and relaxing or resizing it with learned potentials", "space_group": "Fd-3m", "origin_choice": 2, "cell": {"a": 10.905}, "sites": [["Gd", "16c", 0, 0, 0], ["Bi", "16d", 0.5, 0.5, 0.5], ["O", "8a", 0.125, 0.125, 0.125], ["O", "48f", 0.3998, 0.125, 0.125]]}}, "notes_on_the_results": {"notes": ["Through its 8 O, Gd shares edges with 6 Gd and 6 Bi. Through its 6 O, Bi shares edges with 6 Gd, and corners with 6 Bi (Bi–O–Bi 121°).", "The relaxed crystal is itself among the listed phases, one built by analogy with a form of La₂Bi₂O₇.", "The magnetic order is undecided, since the lowest states are too close to rank with confidence."]}, "run_times": {"relaxation_and_ground_state": ["The learned potential PET-OMat, first guess at the structure, which DFT may not use (22 atoms): 17 s on 4 vCPUs (AMD EPYC).", "r²SCAN single point, 8 runs (22 atoms, spin-polarised): from 13 s (3×3×3 k-mesh) to 29 s (4×4×4 k-mesh, light settings) on 4 vCPUs (AMD EPYC), summing to 2.5 min.", "r²SCAN single point, 11 runs (spin-polarised): from 10 s (22 atoms, 5×5×5 k-mesh, light settings) to 88 s (44 atoms, 216 k-points) on 16 vCPUs (AMD EPYC), summing to 5.0 min.", "r²SCAN relaxation, 2 runs (spin-polarised): 13 s (22 atoms, 5×5×5 k-mesh, 4 steps) and 2.0 min (44 atoms, 64 k-points, 6 steps) on 16 vCPUs (AMD EPYC).", "r²SCAN single point (22 atoms, 4×4×4 k-mesh, spin-polarised, light settings): 42 s on 16 vCPUs (AMD EPYC).", "r²SCAN single point with band energies, 2 runs (22 atoms, 432 k-points, spin-polarised): 15 s (bands at 2 k-points) and 21 s (bands at 47 k-points) on 16 vCPUs (AMD EPYC).", "r²SCAN single point with density of states (22 atoms, 4×4×4 k-mesh, 8×8×8 k-mesh for the density of states, spin-polarised): 18 s on 16 vCPUs (AMD EPYC).", "r²SCAN+SOC single point with density of states (22 atoms, 4×4×4 k-mesh, 8×8×8 k-mesh for the density of states): 5.8 min on 16 vCPUs (AMD EPYC).", "Together these used 4.1 vCPU-hours."]}}